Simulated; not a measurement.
{"fragment": "Al(CH3CH(CH2)CH3)(CH2CHCH2)", "formula": "AlC7H14", "abbreviations": {"CH3CH(CH2)CH3": "isobutyl, C4H9"}, "face": "CoAl(110)", "about": "Part of a network of reactions for the thermal atomic layer deposition of CoAl on itself. The slab was cut from the crystal at rev-vdW-DF2's lattice (a = 2.839 Å), and is 6.2 Å thick, with its lowest 50% of atoms held and Al and Co outermost. It's the face that NiAl and RhAl have lowest in rev-vdW-DF2, and its surface energy is 5% above that of CoAl's own lowest, (210), at the middle of the film's range of chemical potentials. In rev-vdW-DF2's tests of this slab with Cl, CO and an adatom, a finer k-mesh than the energies' moved an energy of adsorption by up to 0.02 eV (0.8%), a wider cell (where the site was the same) by 0.006 eV (0.3%), and more held layers by 0.04 eV (1.9%), where the percentages are of those energies' mean size. The clean slab has no moment in rev-vdW-DF2, but r²SCAN+rVV10 has a magnetic state that is 41 meV an atom lower, which isn't used.", "method": "Plane-wave PAW DFT. rev-vdW-DF2 made the structures and vibrations, from starts that learned potentials proposed, and r²SCAN+rVV10, optB88-vdW and RPBE are single points on those structures. optB88-vdW is close kin to rev-vdW-DF2, so their agreement shows little, and RPBE has no dispersion, so it binds large fragments too weakly. A star marks what is adsorbed. Each fragment is alone in its cell on a clean face, where a film that grows is crowded and rough. Energies are electronic, with no zero-point energy unless they say so. The slab is Al32Co32, with its lowest 32 atoms held, in a cell of 0.91 nm² by 25 Å, with a dipole correction. Its k-mesh is 2×2 shifted for structures and 3×3 shifted for energies, which are extrapolated from a Gaussian smearing of 0.2 eV. Each energy had a search for lower electronic states. rev-vdW-DF2's also tested for a magnet, and the other methods have spin only where it found one. Free molecules and solids were relaxed in rev-vdW-DF2 too, in cells and meshes of their own, and each method has one cutoff for them and the slab. Atoms count as bonded within 1.22 times the sum of their covalent radii plus 0.1 Å, and hollows of different stacking aren't told apart. Wavenumbers are with the slab held still, so by the reduced mass the stretch of a bond to one of its atoms is too low, by up to about half where that atom is much the lighter.", "search": "The learned potential PET-MAD relaxed 112 starts, which were made by docking it at random sites. It then tried 96 changes to the lowest. Another learned potential relaxed 144 more starts. DFT relaxed 5 of the proposed structures.", "known_errors": ["Against 9 binding energies of H, O and small molecules on Ru, Rh and Ir, derived from measurements, the mean absolute error was 0.33 eV (29% of the mean size) in rev-vdW-DF2, 0.49 (43%) in r²SCAN+rVV10, 0.33 (29%) in optB88-vdW and 0.29 (25%) in RPBE. In rev-vdW-DF2, all of them were too strong. RPBE's error is mostly that of NH₃ and two alkanes, which it binds too weakly or not at all. In rev-vdW-DF2, 7 differences between them of over 0.2 eV (0.61 on average) were 25% off, and 100% had the right sign. So rev-vdW-DF2 missed our pass mark (0.2 eV and 25%, with differences under 50% off and 85% right in sign). Trends between faces are barely tested. No measured case had a halogen, a precursor or a large ligand, or was on Mo or a compound.", "In all 26 whole reactions that were checked against tabulated enthalpies (of metal halides, carbonyls and RuO₄), all four methods put the way from the gaseous precursor to the film too far uphill, by a mean 1.6 to 1.9 eV a molecule (47% to 57% of the mean size). Their spread doesn't show this error, and how it's shared among the steps is unknown.", "A random 75 early fragments were searched again, about three times as hard and from another seed. In rev-vdW-DF2 that found a state over 0.1 eV lower (3% of a mean formation energy) in 6 of them, by at most 0.8 eV. The larger ones among them had had about 50 to 65 starts on PET-MAD, where later ones have 112."], "first_starts_that_became_something_else_on_PET-MAD": {"Al(CH3CH(CH2)CH3)* + CH2CHCH2*": 2, "Al(CH2CHCH2)* + CH3CH(CH2)CH3*": 1}, "formation_energy_eV": {"reaction": "Al(solid) + 7 CH4(g) → Al(CH3CH(CH2)CH3)(CH2CHCH2)* + 7 H2(g)", "rev-vdW-DF2": 3.05, "r²SCAN+rVV10": 3.4, "optB88-vdW": 3.01, "RPBE": 5.32, "range": "2.31 eV, 63% of their mean size (0.39 eV without RPBE)", "signs": "agree"}, "in_rev-vdW-DF2": {"bonded": "Al to 2 Al and 2 Co; C to 1 Co (×3)", "bonds_to_the_slab_Å": {"Al1–Co(s)": [2.27, 2.45], "Al1–Al(s)": [2.8, 2.82], "C15–Co(s)": [2.12], "C18–Co(s)": [2.11], "C20–Co(s)": [2.05]}, "own_bonds_Å": {"Al1–C2": 1.97, "C2–C5": 1.54, "C5–C7": 1.53, "C5–C11": 1.53, "Al1–C15": 2.4, "C15–C18": 1.49, "C18–C20": 1.43}, "bader_charge_e": 0.33, "bader_charges_e": {"Al1": 1.76, "C2": -0.68, "C5": 0.08, "C7": 0.03, "C11": 0.01, "C15": -0.36, "C18": -0.18, "C20": -0.2}, "work_function_eV": {"clean": 5.0, "with_it": 4.27}, "d_band_centre_of_the_bonded_atoms_when_clean_eV": -0.72, "largest_move_of_a_slab_atom_Å": 0.29, "wavenumbers_cm-1": "17 45 61 94 95 110 119 154 178 205 218 239 275 313 357 368 377 420 426 488 611 653 675 741 803 890 892 895 931 934 935 996 1028 1042 1094 1138 1152 1155 1181 1200 1306 1312 1332 1346 1364 1382 1401 1428 1429 1437 1448 1451 2859 2863 2887 2909 2925 2928 2938 2944 2965 2966 2985 2991 2997 3047", "poses_and_their_eV_above_it_on_the_structures_mesh": [["Al to 2 Al and 2 Co; C to 1 Co (×3)", 0.0], ["Al to 1 Al and 1 Co; C to 1 Co; C to 1 Al and 2 Co; H to 1 Co", 0.08], ["Al to 2 Al and 2 Co; C to 1 Al; C to 1 Al and 2 Co; H to 1 Co; C to 1 Co", 0.13]], "structure_Å": "Al1 0.00 0.00 1.80; C2 0.26 0.47 3.70; H3 -0.67 0.98 4.00; H4 0.34 -0.43 4.34; C5 1.47 1.39 3.93; H6 1.50 2.15 3.12; C7 1.36 2.15 5.26; H8 2.22 2.82 5.41; H9 0.45 2.76 5.29; H10 1.33 1.44 6.10; C11 2.78 0.60 3.86; H12 2.82 -0.15 4.67; H13 3.66 1.26 3.97; H14 2.89 0.05 2.91; C15 -1.36 -1.95 2.11; H16 -0.54 -2.54 2.55; H17 -1.64 -1.17 2.85; C18 -2.57 -2.79 1.89; H19 -3.51 -2.31 2.18; C20 -2.54 -4.23 1.98; H21 -3.45 -4.73 2.34; H22 -1.62 -4.69 2.36; Al(s) -1.89 0.94 -0.08; Al(s) 1.49 -1.44 -0.09; Co(s) 0.62 0.91 -0.19; Co(s) -1.02 -1.43 0.09; Co(s) -2.65 -3.71 0.00"}, "run_times": ["a search for a fragment's poses with the learned potential PET-MAD (86 atoms): 779 s on 16 vCPUs (AMD EPYC).", "relaxations with a learned potential, and not DFT (86 atoms): 40 s on one shared H100.", "rev-vdW-DF2 relaxation of a slab, 6 runs (64 to 86 atoms): 17 to 498 s each on 16 vCPUs (AMD EPYC, Intel Xeon).", "rev-vdW-DF2 single point on a slab, with a search for lower electronic states, 3 runs (64 to 86 atoms): 11 to 1,119 s each on 16 vCPUs (AMD EPYC, Intel Xeon).", "r²SCAN+rVV10 single point on a slab, with a search for lower electronic states, 2 runs (64 to 86 atoms): 66 to 106 s each on 16 vCPUs (AMD EPYC).", "optB88-vdW single point on a slab, with a search for lower electronic states, 2 runs (64 to 86 atoms): 23 to 32 s each on 16 vCPUs (AMD EPYC).", "RPBE single point on a slab, with a search for lower electronic states, 2 runs (64 to 86 atoms): 18 to 28 s each on 16 vCPUs (AMD EPYC).", "rev-vdW-DF2 force constants of an adsorbate by finite differences in the DFT code, 4 runs (86 atoms): 241 to 1,483 s each on 16 vCPUs (AMD EPYC, Intel Xeon)."]}